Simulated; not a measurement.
{"formula": "Sc5HfIr6", "space_group": "Immm", "property": "relaxed structure and formation energy", "method": {"name": "r²SCAN", "program": "our DFT code", "known_error": "On alloys and other crystals with few anions or none in our tests, it missed measured formation enthalpies by 0.05 eV per atom and volumes by 1.5% on average. Its competing phases and elements may have used any of our builds. Put on one zero, their energies agreed within 0.13 meV per atom in nine of ten, but about one magnetic run in fifty ended in another state."}, "notes": ["A learned potential took the relaxation's first steps, and DFT finished it. No distortion of lower symmetry was looked for, except any that an order of spins or orbitals brings, so the crystal may be unstable against one.", "The values with spin–orbit coupling rest on a further run, with no atom moved. All the others leave it out. In our tests on six compounds, our DFT code and VASP differed by 0.01 eV per atom on average in the coupling's effect on the formation energy.", "The hull is built from a list of measured and predicted phases of these elements, in the same method. Most of those were relaxed by a learned potential and then loosely by DFT, which in a few left the potential's cell as it was.", "In our tests the cohesive energies of 22 transition metals missed by 0.4 eV per atom on average, and a compound carries its elements' errors in proportion.", "The states at the Fermi level are averaged over about 0.1 eV.", "A label such as Sc1 counts that element's sites, in the structure's order.", "The formation energy is relative to hcp Sc (ferromagnetic in r²SCAN, unlike the real metal; the moments lower that metal by about 40 meV per Sc atom), hcp Hf and fcc Ir."], "caution": "Some of these results are doubtful; see the notes after them.", "values": {"formation_energy_eV_per_atom": -1.103, "energy_above_hull_meV_per_atom": 7, "cohesive_energy_eV_per_atom": 6.87, "band_gap_eV": 0.0, "states_at_fermi_level_per_eV_per_atom": 0.51, "unenhanced_sommerfeld_coefficient_mJ_per_K2_per_mol_of_atoms": 1.21, "density_g_per_cm3": 12.84, "volume_Å3_per_atom": 16.77, "magnetic_order": "none", "formation_energy_with_spin_orbit_eV_per_atom": -1.087, "band_gap_with_spin_orbit_eV": 0.0, "states_at_fermi_level_with_spin_orbit_per_eV_per_atom": 0.53, "dimensions_of_bonding": 3, "is_polar": false, "nearest_neighbours_Å": {"Hf–Ir": 2.77, "Sc–Ir": 2.78}, "neighbours": {"Sc1": "8 Ir (4 at 2.78 and 4 at 2.80 Å), 2 Hf at 3.17 Å and 4 Sc at 3.25 Å", "Sc2": "8 Ir (4 at 2.79 and 4 at 2.80 Å), 4 Sc (2 at 3.17 and 2 at 3.23 Å) and 2 Hf at 3.27 Å", "Sc3": "8 Ir (6 at 2.80 and 2 at 2.81 Å) and 6 Sc (2 at 3.17, 2 at 3.23 and 2 at 3.25 Å)", "Hf": "8 Ir (4 at 2.77 and 4 at 2.78 Å) and 6 Sc (2 at 3.17 and 4 at 3.27 Å)", "Ir1": "2 Hf at 2.78 Å, 6 Sc (4 at 2.80 and 2 at 2.81 Å) and 6 Ir (1 at 3.13, 1 at 3.21 and 4 at 3.24 Å)", "Ir2": "1 Hf at 2.77 Å, 7 Sc (1 at 2.78, 2 at 2.79 and 4 at 2.80 Å) and 6 Ir at 3.15 to 3.28 Å"}, "lowest_mixture_of_other_formulas": [{"formula": "ScIr", "space_group": "Pm-3m", "share_of_atoms": 0.833, "formation_energy_eV_per_atom": -1.122, "structure_is_from": "the Materials Project"}, {"formula": "HfIr", "space_group": "Cmcm", "share_of_atoms": 0.167, "formation_energy_eV_per_atom": -1.053, "structure_is_by_analogy": true}], "energy_above_that_mixture_meV_per_atom": 7}, "structure": {"cell": {"a": 4.6, "b": 6.34, "c": 13.802}, "sites": [["Sc", "2a", 0, 0, 0], ["Sc", "4i", 0, 0, 0.3315], ["Sc", "4j", 0.5, 0, 0.1669], ["Hf", "2d", 0.5, 0, 0.5], ["Ir", "4h", 0, 0.2471, 0.5], ["Ir", "8l", 0, 0.2513, 0.1651]], "relaxed_in": "r²SCAN", "before_relaxation": {"source": "a calculated one from the Alexandria database", "space_group": "Immm", "cell": {"a": 4.478, "b": 6.794, "c": 13.404}, "sites": [["Sc", "2a", 0, 0, 0], ["Sc", "4i", 0, 0, 0.3305], ["Sc", "4j", 0.5, 0, 0.166], ["Hf", "2d", 0.5, 0, 0.5], ["Ir", "4h", 0, 0.2453, 0.5], ["Ir", "8l", 0, 0.2523, 0.1654]]}}, "notes_on_the_results": {"notes": ["In a separate calculation of its elastic constants at 0 K, a strain lowered the structure's energy, so it came out mechanically unstable. These values are for it undistorted.", "Another structure of this formula, one from Alexandria in space group Immm too, with much the same sites, lies 7 meV per atom below the crystal. That structure has a formation energy of −1.109 eV per atom and 16.7 Å³ per atom, and is listed with 12 atoms in its primitive cell. On its own mesh of k-points, that structure's gap is zero in r²SCAN.", "Weak moments appear on a coarse mesh of k-points, but not on the finest."]}, "run_times": {"relaxation_and_ground_state": ["The learned potential PET-MAD, first guess at the structure, which DFT may not use (12 atoms): 9 s on 4 vCPUs (AMD EPYC).", "Our DFT code, r²SCAN single point, 5 runs (12 atoms): from 6 s (160 k-points, light settings) to 22 s (160 k-points, spin-polarised, light settings) on 4 vCPUs (AMD EPYC), summing to 77 s.", "Our DFT code, r²SCAN single point, 2 runs (12 atoms, 480 k-points, spin-polarised): 28 to 29 s each on 16 vCPUs (AMD EPYC).", "Our DFT code, r²SCAN relaxation, 2 runs (12 atoms): 22 s (480 k-points, 5 steps) and 25 s (192 k-points, spin-polarised, 9 steps) on 16 vCPUs (AMD EPYC).", "Our DFT code, r²SCAN single point with band energies (12 atoms, 240 k-points, bands at 220 k-points): 18 s on 16 vCPUs (AMD EPYC).", "Our DFT code, r²SCAN single point with density of states (12 atoms, 135 k-points, 1,080-point k-mesh for the density of states): 10 s on 16 vCPUs (AMD EPYC).", "Our DFT code, r²SCAN+SOC single point with density of states (12 atoms, 135 k-points, 1,080-point k-mesh for the density of states): 43 s on 16 vCPUs (AMD EPYC).", "Together these used 52 vCPU-minutes."]}}